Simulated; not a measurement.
{"formula": "Na2NpHfS4", "space_group": "P2/m", "property": "relaxed structure and formation energy", "method": {"name": "r²SCAN", "program": "dft", "known_error": "On compounds of Pa to Cm in our tests, with or without rVV10, it missed over 50 measured formation enthalpies by 0.07 to 0.08 eV per atom and 147 volumes by 2.2% on average."}, "notes": ["A learned potential took the relaxation's first steps, and DFT finished it. No distortion of lower symmetry was looked for, except any that an order of spins or orbitals brings, so the crystal may be unstable against one.", "The values with spin–orbit coupling rest on a further run, with no atom moved and the spins started along c. All the others leave it out. With Pa to Cm we haven't tested the coupling's effect on the formation energy against measurement, and it can differ much between functionals and between programs.", "The hull is built from a list of measured and predicted phases of these elements, in the same method. Most of those were relaxed by a learned potential and then loosely by DFT, which in a few left the potential's cell as it was.", "In our tests the cohesive energies of 22 transition metals missed by 0.4 eV per atom on average, and a compound carries its elements' errors in proportion.", "In our tests the cohesive energies of Th to Cm missed by up to 1 eV per atom.", "The states at the Fermi level are averaged over about 0.1 eV.", "A label such as Na1 counts that element's sites, in the structure's order.", "The formation energy is relative to bcc Na, α-Np, hcp Hf and orthorhombic S₈.", "Our list of phases has no other structure of this formula, so none was compared.", "A partly filled 5f shell has several states in r²SCAN, and a calculation can end in one that is up to 0.1 eV per atom above the lowest, with another gap and another ranking of the magnetic orders. In our tests, r²SCAN's volumes for metals with moments on uranium, plutonium or americium ran from 6% too small to 15% too large.", "The moments on neptunium are the spins alone, without the orbital moment, which opposes the spin and is usually as large or larger. The real moments on neptunium, and their order, may be quite different, and in many such metals they vanish.", "Neptunium has no stable isotope, so this crystal is radioactive.", "DFT can miss strong correlation in the 5f bands of neptunium, so the real states at the Fermi level may be quite different.", "r²SCAN can give a metal moments that are too large, or that the real one lacks, and can choose the wrong order."], "structure": {"cell": {"a": 6.721, "b": 3.837, "c": 7.035, "beta": 108.05}, "sites": [["Na", "1a", 0, 0, 0], ["Na", "1e", 0.5, 0.5, 0], ["Np", "1f", 0, 0.5, 0.5], ["Hf", "1g", 0.5, 0, 0.5], ["S", "2m", 0.2672, 0, 0.7339], ["S", "2n", 0.2772, 0.5, 0.2781]], "relaxed_in": "r²SCAN", "before_relaxation": {"source": "a calculated one from the Alexandria database", "space_group": "P2/m", "cell": {"a": 6.658, "b": 3.809, "c": 7.101, "beta": 107.93}, "sites": [["Na", "1a", 0, 0, 0], ["Na", "1e", 0.5, 0.5, 0], ["Np", "1f", 0, 0.5, 0.5], ["Hf", "1g", 0.5, 0, 0.5], ["S", "2m", 0.2611, 0, 0.7285], ["S", "2n", 0.2749, 0.5, 0.279]]}}, "values": {"formation_energy_eV_per_atom": -1.761, "energy_above_hull_meV_per_atom": 59, "cohesive_energy_eV_per_atom": 4.85, "band_gap_eV": 0.0, "states_at_fermi_level_per_eV_per_atom": 0.33, "unenhanced_sommerfeld_coefficient_mJ_per_K2_per_mol_of_atoms": 0.78, "density_g_per_cm3": 5.68, "volume_Å3_per_atom": 21.56, "magnetic_order": "antiferromagnetic", "kind_of_order_is_decided_in_this_method": true, "net_moment_μB_per_formula_unit": 0.0, "formation_energy_with_spin_orbit_eV_per_atom": -1.738, "band_gap_with_spin_orbit_eV": 0.0, "states_at_fermi_level_with_spin_orbit_per_eV_per_atom": 0.34, "dimensions_of_bonding": 3, "is_polar": false, "nearest_neighbours_Å": {"Hf–S": 2.6, "Np–S": 2.78, "Na–S": 2.8}, "neighbours": {"Na1": "6 S (4 at 2.95 and 2 at 2.97 Å) [NaS₆ octahedron, angles 81 to 99°]", "Na2": "6 S (4 at 2.80 and 2 at 2.81 Å) [NaS₆ octahedron, angles 81 to 99°]", "Np": "6 S (2 at 2.78 and 4 at 2.79 Å) [NpS₆ octahedron, angles 85 to 95°]", "Hf": "6 S (2 at 2.60 and 4 at 2.63 Å) [HfS₆ octahedron, angles 86 to 94°]", "S1": "1 Hf at 2.60 Å, 2 Np at 2.79 Å and 3 Na (2 at 2.80 and 1 at 2.97 Å)", "S2": "2 Hf at 2.63 Å, 1 Np at 2.78 Å and 3 Na (1 at 2.81 and 2 at 2.95 Å)"}, "shortest_distances_of_other_pairs_Å": {"Na–Na": 3.84, "Np–Np": 3.84, "Hf–Hf": 3.84, "Np–Hf": 3.87}, "lowest_mixture_of_other_formulas": [{"formula": "NaNpS2", "space_group": "R-3m", "share_of_atoms": 0.5, "formation_energy_eV_per_atom": -1.927, "structure_is_from": "OQMD"}, {"formula": "Na2HfS3", "space_group": "C2/m", "share_of_atoms": 0.375, "formation_energy_eV_per_atom": -1.72, "structure_is_by_analogy": true}, {"formula": "HfS", "space_group": "P-6m2", "share_of_atoms": 0.125, "formation_energy_eV_per_atom": -1.689, "structure_is_from": "the Materials Project"}], "energy_above_that_mixture_meV_per_atom": 59}, "notes_on_the_results": {"notes": ["Through its 6 S, Na1 shares edges with 6 Na, 4 Np and 2 Hf, and corners with 6 Hf. Through its 6 S, Na2 shares edges with 6 Na, 2 Np and 4 Hf, and corners with 6 Np. Through its 6 S, Np shares edges with 6 Na, 2 Np and 4 Hf, and corners with 6 Na. Through its 6 S, Hf shares edges with 6 Na, 4 Np and 2 Hf, and corners with 6 Na."]}, "run_times": {"relaxation_and_ground_state": ["The learned potential PET-OMat, first guess at the structure, which DFT may not use (8 atoms): 9 s on 4 vCPUs (Intel Xeon).", "r²SCAN single point (8 atoms, 54 k-points, spin-polarised): 34 s on 4 vCPUs (Intel Xeon).", "r²SCAN single point, 15 runs (spin-polarised): from 14 s (8 atoms, 250 k-points, light settings) to 2.0 min (16 atoms, 280 k-points) on 16 vCPUs, summing to 12 min.", "r²SCAN relaxation, 2 runs (spin-polarised): 2.0 min (8 atoms, 240 k-points, 7 steps) and 2.3 min (16 atoms, 120 k-points, 4 steps) on 16 vCPUs (Intel Xeon).", "r²SCAN single point with band energies (16 atoms, 280 k-points, bands at 199 k-points, spin-polarised): 2.5 min on 16 vCPUs (Intel Xeon).", "r²SCAN single point with density of states (16 atoms, 60 k-points, 480-point k-mesh for the density of states, spin-polarised): 52 s on 16 vCPUs (Intel Xeon).", "r²SCAN+SOC single point with density of states (16 atoms, 60 k-points, 480-point k-mesh for the density of states): 15 min on 16 vCPUs (Intel Xeon).", "Together these used 9.1 vCPU-hours."]}}